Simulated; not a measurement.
{"formula": "CrSiAsO", "space_group": "Pmc2_1", "property": "band gap", "method": {"name": "HSE06, without phonons or spin–orbit coupling", "program": "dft", "known_error": "In our tests on 44 magnetic insulators of 3d metals, HSE06 missed the measured gap, mostly an edge of absorption, by 0.7 eV on average, and was usually too wide."}, "notes": ["Whether the gap is direct is judged in the zone of the magnetic cell, which is twice as large as the crystal's primitive cell and folds its bands.", "HSE06 can hold up moments and open a false gap in a compound that is really a metal, as many with one d electron or a mixed valence are.", "The remaining notes are on the crystal's structure and ground state.", "The crystal's relaxation began in space group Pmc2_1 with 8 atoms in the primitive cell, and didn't keep that symmetry.", "r²SCAN can choose the wrong magnetic order, or give one to a crystal that really has none."], "caution": "The crystal's structure or ground state is in some doubt; see the notes after the results.", "values": {"band_gap_eV": 0.37, "gap_type": "indirect", "least_direct_gap_eV": 0.75}, "structure": {"cell": {"a": 7.78, "b": 5.822, "c": 5.644}, "sites": [["Cr", "4c", 0.2299, 0.1257, 0.8036], ["Si", "2a", 0, 0.409, 0.7343], ["Si", "2b", 0.5, 0.2897, 0.3941], ["As", "2a", 0, 0.1908, 0.1419], ["As", "2b", 0.5, 0.3226, 0.9799], ["O", "4c", 0.3304, 0.1487, 0.4813]], "relaxed_in": "r²SCAN", "starting_structure": "a calculated one from the Open Quantum Materials Database"}, "ground_state": {"method": "r²SCAN", "program": "dft", "energy_above_hull_meV_per_atom": 437, "band_gap_eV": 0.11, "magnetic_order": "antiferromagnetic", "kind_of_order_is_decided_in_this_method": false}, "notes_on_the_results": {"notes": ["The remaining notes are on the crystal's structure and ground state.", "Another structure of this formula, one from OQMD in space group Pmc2_1 too but with its atoms arranged differently, lies 13 meV per atom below the crystal.", "The magnetic order is undecided, since the orders that were compared may have ended in different structures or states."]}, "run_times": {"this_property": ["HSE06 single point with band energies, 2 runs (32 atoms, 18 k-points, spin-polarised): 2.4 min (bands at 10 k-points) and 2.9 min (bands at 4 k-points) on 32 vCPUs (Intel Xeon).", "PBEsol+U single point (32 atoms, 9 k-points, spin-polarised): 54 s on 4 vCPUs (Intel Xeon).", "PBEsol+U single point (32 atoms, 9 k-points, spin-polarised): 21 s on 16 vCPUs (Intel Xeon).", "PBEsol+U search for the lowest filling of the orbitals (32 atoms, 9 k-points, spin-polarised, light settings): 18 s on 4 vCPUs (Intel Xeon).", "HSE06 single point (32 atoms, 18 k-points, spin-polarised): 40 min on 16 vCPUs (Intel Xeon).", "Together these used 14 vCPU-hours."]}}